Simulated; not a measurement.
{"formula": "ScIrGa3", "space_group": "Pm-3m", "property": "Bader charges", "method": {"name": "r²SCAN, with Bader's analysis of the density", "program": "our DFT code", "known_error": "In our tests on over 100 crystals, our DFT code's and VASP's mean charges of an element differed by 0.01 e in the median, and by about 0.3 e at most, in perchlorates, where our DFT code's match a calculation with all the electrons."}, "notes": ["Sites are numbered by element in the order of the structure's list, and are given only where an element's atoms differ by 0.05 e or more.", "A Bader charge is not an oxidation state: in a salt it's usually smaller, and in an alloy it also counts how the atoms share the space.", "Our own script averages the atoms' charges, and gives any maximum of the density on a bond between two like atoms of a non-metal or metalloid to those atoms.", "Electrons between the atoms, as in an electride, count as an atom's unless the density has a maximum there.", "The values leave out spin–orbit coupling."], "structure": {"cell": {"a": 6.228}, "sites": [["Sc", "3c", 0, 0.5, 0.5], ["Ir", "3d", 0.5, 0, 0], ["Ga", "1b", 0.5, 0.5, 0.5], ["Ga", "8g", 0.2181, 0.2181, 0.2181]], "relaxed_in": "r²SCAN", "starting_structure": "a calculated one from the Alexandria database"}, "values": {"mean_charges_e": {"Sc": 1.51, "Ir": -1.59, "Ga": 0.03}, "charges_of_unlike_sites_e": {"Ga1": -0.67, "Ga2": 0.11}, "mean_basin_volumes_Å3": {"Sc": 11.0, "Ir": 22.2, "Ga": 15.8}}, "ground_state": {"method": "r²SCAN", "program": "our DFT code", "energy_above_hull_meV_per_atom": 20, "magnetic_order": "none"}, "run_times": {"this_property": ["Our DFT code, r²SCAN single point with Bader charges (15 atoms, 500 k-points): 49 s on 4 vCPUs (AMD EPYC)."]}}